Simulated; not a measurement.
{"formula": "Rb3Sb2Br9", "space_group": "P-3m1", "property": "relaxed structure and ground state", "method": {"name": "rVV10", "program": "VASP 6.6.1", "in_general": "The crystal is relaxed with density functional theory in VASP, a plane-wave PAW code, using rVV10, a nonlocal van der Waals functional, with spin. DFT starts from a learned potential's guess (PET-MAD or PET-OMat) where that lies near the starting structure, and from the starting structure too where the guess goes far. A few collinear magnetic orders are tried wherever a moment survives, and the relaxation keeps the starting symmetry unless such an order lowers it. All this is at 0 K, for perfectly ordered crystals, without zero-point energy, spin–orbit coupling or a Hubbard U. VASP gives the energies, forces and stresses, and our own optimiser moves the atoms and the cell, with the stress corrected for the finite cutoff."}, "values": {"volume_Å3_per_atom": 36.29, "density_g_per_cm3": 3.98, "formation_energy_eV_per_atom": -1.141, "band_gap_eV": 1.72, "least_direct_gap_eV": 1.75, "magnetic_order": "none"}, "structure": {"cell": {"a": 7.778, "c": 9.696}, "sites": [["Rb", "1a", 0, 0, 0], ["Rb", "2d", "1/3", "2/3", 0.3326], ["Sb", "2d", "1/3", "2/3", 0.8041], ["Br", "3e", 0.5, 0, 0], ["Br", "6i", 0.1627, 0.8373, 0.6561]], "relaxed_in": "rVV10", "starting_structure": "a calculated one from the Materials Project", "before_relaxation": {"space_group": "P-3m1", "cell": {"a": 7.853, "c": 9.705}, "sites": [["Rb", "1a", 0, 0, 0], ["Rb", "2d", "1/3", "2/3", 0.3326], ["Sb", "2d", "1/3", "2/3", 0.8093], ["Br", "3e", 0.5, 0, 0], ["Br", "6i", 0.1687, 0.8313, 0.6597]]}}, "notes_on_the_results": {"notes": ["Relaxed Rb₃Sb₂Br₉: space group P-3m1, 14 atoms in the primitive cell, 36.29 Å³ per atom, 3.98 g/cm³", "Neighbours: Rb1 has 12 Br (6 at 3.89 and 6 at 3.99 Å) [RbBr₁₂ cuboctahedron]. Rb2 has 12 Br (9 at 3.89 and 3 at 3.93 Å) [RbBr₁₂ cuboctahedron]. Sb has 6 Br (3 at 2.71 and 3 at 2.94 Å) [SbBr₆ octahedron, angles 83 to 95°]. Br1 has 2 Sb at 2.94 Å (180° apart) and 4 Rb (2 at 3.89 and 2 at 3.93 Å). Br2 has 1 Sb at 2.71 Å and 4 Rb (3 at 3.89 and 1 at 3.99 Å).", "Formation energy: −1.141 eV per atom, from bcc Rb (space group Im-3m), rhombohedral Sb (space group R-3m) and solid Br₂ (space group Cmce).", "Magnetism: no moments survive from a start with parallel spins.", "Band gap (rVV10): 1.72 eV, indirect, from a point near k = (0.15, 0.04, 0) to Γ. At their nearest, the two edges' k-points lie 0.16 Å⁻¹ apart. The least direct gap is 1.75 eV, at Γ. Here k is in the reciprocal axes of the conventional cell."]}, "run_times": {"this_calculation": ["VASP, rVV10 single point (14 atoms, 18 k-points, spin-polarised, light settings): 3.6 min on 16 vCPUs (AMD EPYC).", "The learned potential PET-OMat, finite-difference Hessian to precondition DFT's relaxation, 2 runs (14 atoms): 9 to 12 s each on 4 vCPUs (AMD EPYC).", "VASP, rVV10 relaxation, 2 runs (14 atoms): 5.7 min (48 k-points, 3 steps) and 9.0 min (18 k-points, 5 steps) on 16 vCPUs (AMD EPYC).", "VASP, rVV10 single point with band energies (14 atoms, 18 k-points, bands at 83 k-points): 9.4 min on 16 vCPUs (AMD EPYC).", "Together these used 7.4 vCPU-hours."]}}